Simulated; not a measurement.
{"formula": "Ag3Sc2SnSe6", "space_group": "C2/m", "property": "Mössbauer parameters", "of": {"nucleus": "119Sn"}, "method": {"name": "r²SCAN", "program": "dft", "known_error": "In our tests its isomer shifts missed 27 measured ones by 0.12 mm/s on average, and its splittings were typically a quarter off, and too large for tin(II)."}, "notes": ["The parameters are for atoms at rest. Velocities are for the γ ray of 23.87 keV. The splitting has the sign of eQVzz, for the excited level's tabulated quadrupole moment Q of −132 mb (Stone, IAEA, INDC(NDS)-0833, 2021).", "The isomer shift is against CaSnO₃ or SnO₂, from the density at the nucleus by a straight line that is fitted to the measured shifts of 27 sites. How well it ranks similar crystals hasn't been tested.", "Spin–orbit coupling is left out, which can move the gradients at and beside Sn. In our tests it moved some heavy elements' by next to nothing, and Bi's in Bi₂Se₃ by over half.", "Where the asymmetry is near 1, the signs and Vzz's axis say little."], "values": {"sites": {"Sn": {"isomer_shift_mm_per_s": 2.86, "quadrupole_splitting_mm_per_s": 0.03, "Vzz_1e21_V_per_m2": -0.35, "asymmetry": 0.82, "Vzz_axis": "along b"}}}, "structure": {"cell": {"a": 17.734, "b": 3.944, "c": 7.931, "beta": 103.38}, "sites": [["Ag", "2a", 0, 0, 0], ["Ag", "4i", 0.3316, 0, 0.6612], ["Sc", "4i", 0.3317, 0, 0.1603], ["Sn", "2c", 0, 0, 0.5], ["Se", "4i", 0.1648, 0, 0.5974], ["Se", "4i", 0.1744, 0, 0.08], ["Se", "4i", 0.4941, 0, 0.24]], "relaxed_in": "r²SCAN", "starting_structure": "a calculated one from the Alexandria database"}, "ground_state": {"method": "r²SCAN", "program": "dft", "energy_above_hull_meV_per_atom": 47, "magnetic_order": "none"}, "notes_on_the_results": {"notes": ["By Löwdin's projections, Sn's valence shell holds 1.64 s and 1.87 p electrons, of which the p orbital along the axis of Vzz holds 0.62 electrons, and the two across it 0.63 each on average. These counts move charge from anions to cations, so they compare only between sites with like neighbours, and to about 0.03 electron. In our tests an imbalance of under 0.2 electron followed the gradient poorly. In a few test crystals an s electron was worth about +3.6 mm/s of shift, and a p electron −0.4."]}, "run_times": {"this_property": ["r²SCAN single point with electric field gradients, 2 runs (12 atoms): 11 s (405 k-points) and 58 s (756 k-points) on 16 vCPUs.", "r²SCAN single point (12 atoms, 405 k-points): 24 s on 16 vCPUs (AMD EPYC).", "Together these used 25 vCPU-minutes."]}}